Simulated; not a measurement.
{"formula": "La3Pd4", "space_group": "Cmcm", "property": "electric field gradients and quadrupole couplings", "method": {"name": "r²SCAN", "program": "our DFT code", "known_error": "In our tests on 74 crystals, 83 quadrupole couplings of various elements lay typically 10% from the measured ones, and within 25% four times in five, though small ones can be far off."}, "notes": ["The gradients are for atoms at rest. Vzz is the tensor's principal value of largest size. A coupling is the size of eQVzz/h, for the isotope's tabulated quadrupole moment Q (Stone, IAEA, INDC(NDS)-0833, 2021). A site's number counts its element's sites in the structure's order."], "caution": "Some of these results are doubtful; see the notes after them.", "values": {"sites": {"La1": {"Vzz_1e21_V_per_m2": -2.36, "asymmetry": 0.73, "Vzz_axis": "along c", "isotope": "139La", "quadrupole_coupling_size_MHz": 11.8, "highest_NQR_line_MHz": 2.38}, "La2": {"Vzz_1e21_V_per_m2": -5.29, "asymmetry": 0.91, "Vzz_axis": "at 43° to its shortest bond (to Pd)", "isotope": "139La", "quadrupole_coupling_size_MHz": 26.4, "highest_NQR_line_MHz": 5.14}, "Pd1": {"Vzz_1e21_V_per_m2": 15.3, "asymmetry": 0.97, "isotope": "105Pd", "quadrupole_coupling_size_MHz": 244, "highest_NQR_line_MHz": 65.0}, "Pd2": {"Vzz_1e21_V_per_m2": -7.51, "asymmetry": 0.44, "isotope": "105Pd", "quadrupole_coupling_size_MHz": 120, "highest_NQR_line_MHz": 34.7}, "Pd3": {"Vzz_1e21_V_per_m2": 14.8, "asymmetry": 0.24, "isotope": "105Pd", "quadrupole_coupling_size_MHz": 237, "highest_NQR_line_MHz": 70.1}}}, "structure": {"cell": {"a": 4.091, "b": 10.714, "c": 15.197}, "sites": [["La", "4c", 0, 0.0689, 0.25], ["La", "8f", 0, 0.341, 0.0945], ["Pd", "4a", 0, 0, 0], ["Pd", "4c", 0, 0.7922, 0.25], ["Pd", "8f", 0, 0.377, 0.6043]], "relaxed_in": "r²SCAN", "starting_structure": "a calculated one from the Alexandria database"}, "ground_state": {"method": "r²SCAN", "program": "our DFT code", "energy_above_hull_meV_per_atom": 22, "magnetic_order": "none"}, "notes_on_the_results": {"notes": ["The gradient at Pd1, Pd2 and Pd3 is what is left of large parts that cancel. In our repeats of gradients over 0.3 × 10²¹ V/m² that passed our other checks, our DFT code's and VASP's sizes differed by over a quarter at 3 of 36 sites of Pd and 12 of 55 of Pt.", "At Pd1, Pd2 and Pd3, a coarser mesh of k-points may change the gradient by up to a quarter, or by 0.04 × 10²¹ V/m² where it is small.", "Where the asymmetry is near 1, Vzz's sign and axis say little.", "The remaining notes are on the crystal's structure and ground state.", "Another structure of this formula, one from the Materials Project in space group R-3, lies 13 meV per atom below the crystal."]}, "run_times": {"this_property": ["Our DFT code, r²SCAN single point with electric field gradients, 2 runs (14 atoms): 13 s (288 k-points) and 35 s (576 k-points) on 16 vCPUs."]}}